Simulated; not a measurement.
{"series": "Core levels after adsorption of H2S on the metals, nitrides and oxides that meet in selective deposition", "what_changes": "the surface", "about": "These values are gathered from the members' own records, and the series may have further members that aren't given here. A pair of members is compared in the methods that have both. The methods disagree on it if two put it in opposite orders, each by more than any stated margin, and it's otherwise too close to tell if one is within that margin. Signs are counted likewise. A percentage is null where the mean size is within the margin. Agreement between methods doesn't show that they're right.", "quantities": [{"quantity": "S 2p3/2 binding energy from the Fermi level, in eV", "methods_and_checks": ["Plane-wave PAW DFT in VASP 6.6.1, as the difference of total energies with and without a core hole, corrected on a surface for the hole's periodic images. Each functional takes the same structure, which r²SCAN+rVV10 in our DFT code relaxed, mostly from a learned potential's proposal. Each element's binding energies are tied to one measured line, so the functionals' agreement on their size shows little, and it's their changes between members that test them. The runs have a frozen core, and on our test molecules r²SCAN's 2p shifts of Al, Si, P and S were on average 6 to 7% larger than all-electron PySCF's, by up to 0.6 eV, and some metals' were off by as large a share or more. A small shift whose initial- and final-state parts nearly cancel can be off by a larger one. A member with unlike atoms of an element gives the sort that its note names. Unless the quantity names an element, that atom can be of another element from one member to the next, as the one that binds comes first. Outside metals each face has its own zero, its vacuum level, so a change of binding energy between faces includes that of their potentials, and spectra wouldn't show it as it stands. Members can differ in their site and coverage, and their own records have the known errors."], "members": [{"member": "bare Cu(111)", "note": "2p3/2 of S in H2S, bonded to 2 H, and to Cu of the surface", "r²SCAN": 164.03, "RPBE": 163.98, "PBEsol": 163.92}, {"member": "bare Co(0001)", "note": "2p3/2 of S in H2S, bonded to 2 H, and to 2 Co of the surface", "r²SCAN": 164.02, "RPBE": 163.98, "PBEsol": 163.97}, {"member": "bare Ru(0001)", "note": "2p3/2 of S in H2S, bonded to 2 H, and to 2 Ru of the surface", "r²SCAN": 164.23, "RPBE": 164.17, "PBEsol": 164.15}, {"member": "Ru(0001), with a quarter layer of O in hcp hollows (2×2)", "note": "2p3/2 of S in H2S, bonded to 2 H, and to Ru of the surface", "r²SCAN": 163.76, "RPBE": 163.76, "PBEsol": 163.69}, {"member": "bare Mo(110)", "note": "2p3/2 of S in H2S, bonded to 2 H, and to 2 Mo of the surface", "r²SCAN": 164.24, "RPBE": 164.18, "PBEsol": 164.18}, {"member": "Mo(110), with half a layer of O in threefold hollows (2×1)", "note": "2p3/2 of S in H2S, bonded to 2 H, and to Mo of the surface", "r²SCAN": 164.14, "RPBE": 164.1, "PBEsol": 164.04}, {"member": "bare W(110)", "note": "2p3/2 of S in H2S, bonded to 2 H, and to 2 W of the surface; its sort is unchecked against measurements", "r²SCAN": 164.31, "RPBE": 164.25, "PBEsol": 164.26}, {"member": "bare TiN(100)", "note": "2p3/2 of S in H2S, bonded to 2 H, and to Ti of the surface; its sort is unchecked against measurements", "r²SCAN": 164.67, "RPBE": 164.52, "PBEsol": 164.57}], "agreement": {"margin": 0.1, "all methods": {"on_each_member's_sign": {"agree": 8, "disagree": 0}, "on_each_pair's_order": {"agree": 21, "disagree": 0, "too_close_to_tell": 7}}, "RPBE against r²SCAN": {"on_each_member's_sign": {"agree": 8, "disagree": 0}, "on_each_pair's_order": {"agree": 22, "disagree": 0, "too_close_to_tell": 6}, "mean_difference": -0.0575, "mean_absolute_difference_as_percent_of_the_mean_size": 0.0, "mean_absolute_difference_in_changes_between_members_as_percent_of_their_mean_size": 14.3}, "PBEsol against r²SCAN": {"on_each_member's_sign": {"agree": 8, "disagree": 0}, "on_each_pair's_order": {"agree": 21, "disagree": 0, "too_close_to_tell": 7}, "mean_difference": -0.0775, "mean_absolute_difference_as_percent_of_the_mean_size": 0.0, "mean_absolute_difference_in_changes_between_members_as_percent_of_their_mean_size": 9.4}}}, {"quantity": "shift from free H2S's S bonded to 2 H, in eV", "methods_and_checks": ["Plane-wave PAW DFT in VASP 6.6.1, as the difference of total energies with and without a core hole, corrected on a surface for the hole's periodic images. Each functional takes the same structure, which r²SCAN+rVV10 in our DFT code relaxed, mostly from a learned potential's proposal. Each element's binding energies are tied to one measured line, so the functionals' agreement on their size shows little, and it's their changes between members that test them. The runs have a frozen core, and on our test molecules r²SCAN's 2p shifts of Al, Si, P and S were on average 6 to 7% larger than all-electron PySCF's, by up to 0.6 eV, and some metals' were off by as large a share or more. A small shift whose initial- and final-state parts nearly cancel can be off by a larger one. A member with unlike atoms of an element gives the sort that its note names. Unless the quantity names an element, that atom can be of another element from one member to the next, as the one that binds comes first. Outside metals each face has its own zero, its vacuum level, so a change of binding energy between faces includes that of their potentials, and spectra wouldn't show it as it stands. Members can differ in their site and coverage, and their own records have the known errors."], "members": [{"member": "bare Cu(111)", "note": "2p3/2 of S in H2S, bonded to 2 H, and to Cu of the surface; counted from free H2S's S bonded to 2 H", "r²SCAN": -1.32, "RPBE": -1.61, "PBEsol": -1.36}, {"member": "bare Co(0001)", "note": "2p3/2 of S in H2S, bonded to 2 H, and to 2 Co of the surface; counted from free H2S's S bonded to 2 H", "r²SCAN": -1.17, "RPBE": -1.44, "PBEsol": -1.13}, {"member": "bare Ru(0001)", "note": "2p3/2 of S in H2S, bonded to 2 H, and to 2 Ru of the surface; counted from free H2S's S bonded to 2 H", "r²SCAN": -0.92, "RPBE": -1.17, "PBEsol": -0.87}, {"member": "Ru(0001), with a quarter layer of O in hcp hollows (2×2)", "note": "2p3/2 of S in H2S, bonded to 2 H, and to Ru of the surface; counted from free H2S's S bonded to 2 H", "r²SCAN": -1.23, "RPBE": -1.42, "PBEsol": -1.2}, {"member": "bare Mo(110)", "note": "2p3/2 of S in H2S, bonded to 2 H, and to 2 Mo of the surface; counted from free H2S's S bonded to 2 H", "r²SCAN": -1.33, "RPBE": -1.58, "PBEsol": -1.28}, {"member": "Mo(110), with half a layer of O in threefold hollows (2×1)", "note": "2p3/2 of S in H2S, bonded to 2 H, and to Mo of the surface; counted from free H2S's S bonded to 2 H", "r²SCAN": -0.97, "RPBE": -1.2, "PBEsol": -1.01}, {"member": "bare W(110)", "note": "2p3/2 of S in H2S, bonded to 2 H, and to 2 W of the surface; counted from free H2S's S bonded to 2 H; its sort is unchecked against measurements", "r²SCAN": -0.97, "RPBE": -1.26, "PBEsol": -1.03}, {"member": "bare TiN(100)", "note": "2p3/2 of S in H2S, bonded to 2 H, and to Ti of the surface; counted from free H2S's S bonded to 2 H; its sort is unchecked against measurements", "r²SCAN": -2.82, "RPBE": -3.05, "PBEsol": -2.73}, {"member": "hydroxylated monoclinic HfO₂(-111), with 2.3 terminal OH and 2.3 bridging OH per nm²", "note": "2p3/2 of S in H2S, bonded to 2 H, and to Hf of the surface; counted from free H2S's S bonded to 2 H; its sort is unchecked against measurements", "r²SCAN": -1.8, "HSE06": -1.74, "PBEsol": -1.86}], "agreement": {"margin": 0.1, "all methods": {"on_each_member's_sign": {"agree": 9, "disagree": 0}, "on_each_pair's_order": {"agree": 28, "disagree": 0, "too_close_to_tell": 8}}, "PBEsol against r²SCAN": {"on_each_member's_sign": {"agree": 9, "disagree": 0}, "on_each_pair's_order": {"agree": 28, "disagree": 0, "too_close_to_tell": 8}, "mean_difference": 0.00667, "mean_absolute_difference_as_percent_of_the_mean_size": 3.7, "mean_absolute_difference_in_changes_between_members_as_percent_of_their_mean_size": 10.9}, "RPBE against r²SCAN": {"on_each_member's_sign": {"agree": 8, "disagree": 0}, "on_each_pair's_order": {"agree": 21, "disagree": 0, "too_close_to_tell": 7}, "mean_difference": -0.25, "mean_absolute_difference_as_percent_of_the_mean_size": 18.6, "mean_absolute_difference_in_changes_between_members_as_percent_of_their_mean_size": 6.9}}}, {"quantity": "shift from the substrate's own line, of a surface atom that the species has changed, in eV", "methods_and_checks": ["Plane-wave PAW DFT in VASP 6.6.1, as the difference of total energies with and without a core hole, corrected on a surface for the hole's periodic images. Each functional takes the same structure, which r²SCAN+rVV10 in our DFT code relaxed, mostly from a learned potential's proposal. Each element's binding energies are tied to one measured line, so the functionals' agreement on their size shows little, and it's their changes between members that test them. The runs have a frozen core, and on our test molecules r²SCAN's 2p shifts of Al, Si, P and S were on average 6 to 7% larger than all-electron PySCF's, by up to 0.6 eV, and some metals' were off by as large a share or more. A small shift whose initial- and final-state parts nearly cancel can be off by a larger one. A member with unlike atoms of an element gives the sort that its note names. Unless the quantity names an element, that atom can be of another element from one member to the next, as the one that binds comes first. Outside metals each face has its own zero, its vacuum level, so a change of binding energy between faces includes that of their potentials, and spectra wouldn't show it as it stands. Members can differ in their site and coverage, and their own records have the known errors."], "members": [{"member": "bare Cu(111)", "note": "2p3/2 of surface Cu bonded to 9 Cu, and to S of the species", "r²SCAN": -0.02, "RPBE": -0.02, "PBEsol": -0.02}, {"member": "bare Co(0001)", "note": "2p3/2 of surface Co bonded to 9 Co, and to S of the species; its own record has a doubt", "r²SCAN": -0.1, "RPBE": -0.12, "PBEsol": -0.14}, {"member": "bare Ru(0001)", "note": "3d5/2 of surface Ru bonded to 9 Ru, and to S of the species", "r²SCAN": -0.26, "RPBE": -0.25, "PBEsol": -0.24}, {"member": "Ru(0001), with a quarter layer of O in hcp hollows (2×2)", "note": "3d5/2 of surface Ru bonded to 9 Ru, and to S of the species", "r²SCAN": -0.35, "RPBE": -0.32, "PBEsol": -0.31}, {"member": "bare Mo(110)", "note": "3d5/2 of surface Mo bonded to 10 Mo, and to S of the species", "r²SCAN": -0.17, "RPBE": -0.19, "PBEsol": -0.19}, {"member": "Mo(110), with half a layer of O in threefold hollows (2×1)", "note": "3d5/2 of surface Mo bonded to O and 10 Mo, and to S of the species", "r²SCAN": 0.17, "RPBE": 0.13, "PBEsol": 0.13}, {"member": "bare W(110)", "note": "4f7/2 of surface W bonded to 10 W, and to S of the species; its sort is unchecked against measurements", "r²SCAN": -0.19, "RPBE": -0.19, "PBEsol": -0.18}, {"member": "bare TiN(100)", "note": "2p3/2 of surface Ti bonded to 5 N, and to S of the species; its sort is unchecked against measurements", "r²SCAN": 0.06, "RPBE": 0.04, "PBEsol": 0.04}, {"member": "hydroxylated monoclinic HfO₂(-111), with 2.3 terminal OH and 2.3 bridging OH per nm²", "note": "4f7/2 of surface Hf bonded to 6 O, and to S of the species; its sort is unchecked against measurements", "r²SCAN": 0.11, "HSE06": 0.12, "PBEsol": 0.1}], "agreement": {"margin": 0.1, "all methods": {"on_each_member's_sign": {"agree": 5, "disagree": 0, "too_close_to_tell": 4}, "on_each_pair's_order": {"agree": 24, "disagree": 0, "too_close_to_tell": 12}}, "PBEsol against r²SCAN": {"on_each_member's_sign": {"agree": 5, "disagree": 0, "too_close_to_tell": 4}, "on_each_pair's_order": {"agree": 24, "disagree": 0, "too_close_to_tell": 12}, "mean_difference": -0.00667, "mean_absolute_difference_as_percent_of_the_mean_size": 14.0, "mean_absolute_difference_in_changes_between_members_as_percent_of_their_mean_size": 15.1}, "RPBE against r²SCAN": {"on_each_member's_sign": {"agree": 5, "disagree": 0, "too_close_to_tell": 3}, "on_each_pair's_order": {"agree": 19, "disagree": 0, "too_close_to_tell": 9}, "mean_difference": -0.0075, "mean_absolute_difference_as_percent_of_the_mean_size": 10.6, "mean_absolute_difference_in_changes_between_members_as_percent_of_their_mean_size": 12.4}}}]}